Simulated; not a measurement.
{"material": "amorphous Hf₇₇Ti₁₂Si₁₁ oxide", "family": "optical oxide films and glasses", "design": {"base": "Hf", "second": "Ti", "second_percent": 12, "third": "Si", "third_percent": 11, "fourth": null, "fourth_percent": 0}, "nominal_atomic_percent": {"Hf": 25.67, "O": 66.67, "Si": 3.67, "Ti": 4.0}, "method": "The learned potential PET-MAD-S 1.6 cooled 6 melts of about 100 atoms (starting temperature 4100 to 4500 K) at 91 to 98 K/ps, with its pressure corrected to DFT's, to 45% of their starting temperature, and then to 300 K in a few ps. r²SCAN+rVV10 then relaxed each glass's atoms and volume at 0 K. Springs kept the hot anions from pairing. So fast a quench leaves more disorder than a real glass has, and the composition may really crystallise or unmix. VASP then calculated the cells in r²SCAN+rVV10 at one k-point, without spin. A cell counts as relaxed if no force is over 0.15 eV/Å. A learned potential proposes how the ions follow a strain or a field, and directions in which it slides are pinned. That can leave one cell's modulus a fifth too high. The moduli are Voigt's averages, an upper bound. Neighbours are counted within 1.32 times the cation's usual distance to its three nearest anions, and their means are over the cations. The mean bond length averages each kind of bond's median. The formation energy is from the elements' crystals and molecules, whose runs had their own cutoff and k-meshes, with no correction. The electrons' responses are plain r²SCAN's. The spectrum is of independent electrons on a finer mesh, with the empty bands raised by HSE06's shift. Tauc's line is fitted where α is 30,000 to 200,000 per cm, and no gap is given where it ends well below the cells' lowest transitions. The index is at 633 nm, from ε∞ in a finite field, with that spectrum's dispersion.", "check_against_measurements": {"summary": "Against measurements on dense films and bulk glasses of oxides and oxynitrides, this method's mean error, and its root-mean-square error in a change, were: density 1% low and 5% (45 cases); Young's modulus 18% low and 21% (29 cases); index 1% high and 3% (34 cases); dielectric constant κ 3% low and 37% (76 cases); Tauc gap 13% low and 23% (31 cases, and 1 with no value). Over amorphous materials of all sorts, they were 1% high and 2% for 50 bond lengths, and 1% high and 13% for 53 coordination numbers. No formation energy or thermal conductivity was compared.", "properties": {"density": {"bar": "met", "least_change_taken_as_resolved": "12%"}, "Young's modulus": {"bar": "missed, with an error in a change of 21% (23% among films), against a bar of 11% and 64% for predicting no change", "least_change_taken_as_resolved": "26%"}, "refractive index": {"bar": "missed, with an error in a change of 4.1% among films, against a bar of 3.5% and 19% for predicting no change", "least_change_taken_as_resolved": "7%"}, "dielectric constant κ": {"bar": "missed, with an error in a change of 37% (45% among films), against a bar of 15% and 90% for predicting no change", "least_change_taken_as_resolved": "57%"}, "Tauc gap": {"bar": "missed, with an error in a change of 23%, against a bar of 9% and 39% for predicting no change", "least_change_taken_as_resolved": "26%"}, "mean bond length": {"bar": "missed, with an error in a change of 2.7% among films, against a bar of 2% and 22% for predicting no change", "least_change_taken_as_resolved": "4%"}, "mean coordination number": {"bar": "missed, with an error in a change of 13% (15% among films), against a bar of 10% and 69% for predicting no change", "least_change_taken_as_resolved": "17%"}}}, "density_g_per_cm3": {"mean": 8.017, "standard_error": 0.114, "cells": 6}, "youngs_modulus_gpa": {"mean": 136.799, "standard_error": 10.013, "cells": 6}, "refractive_index": {"mean": 2.057, "standard_error": 0.016, "cells": 4}, "static_dielectric_constant": {"mean": 17.569, "standard_error": 1.165, "cells": 4}, "tauc_gap_ev": {"mean": 4.463, "standard_error": 0.143, "cells": 4}, "mean_coordination": {"mean": 6.045, "standard_error": 0.058, "cells": 6}, "mean_bond_length_angstrom": {"mean": 2.053, "standard_error": 0.003, "cells": 6}, "formation_energy_ev_per_atom": {"mean": -3.584, "standard_error": 0.008, "cells": 6}, "reuss_lower_bound_on_youngs_modulus_gpa": 116.452, "neighbours": {"Hf": {"O": {"number": 6.465, "median_distance_angstrom": 2.109}}, "O": {"Hf": {"number": 2.493, "median_distance_angstrom": 2.109}, "Si": {"number": 0.224, "median_distance_angstrom": 1.638}, "Ti": {"number": 0.306, "median_distance_angstrom": 1.904}}, "Si": {"O": {"number": 4.091, "median_distance_angstrom": 1.638}}, "Ti": {"O": {"number": 5.125, "median_distance_angstrom": 1.904}}}, "spectrum": {"note": "Near and below the gap it includes the defect states that so fast a quench leaves.", "photon_energy_ev": [3.5, 4.0, 4.5, 5.0, 5.5, 6.0, 6.5, 7.0, 7.5], "epsilon_2": [0.0, 0.0, 0.017, 0.208, 0.539, 1.115, 1.66, 2.527, 3.626]}, "notes_on_the_results": {"remarks": ["HSE06's highest filled and lowest empty levels at Γ, which may be a defect's, lie 4.10, 4.52, 4.49, 4.52 eV apart in the cells. It puts the six levels on each side of the gap 1.26 eV further apart, on average, than r²SCAN does.", "Tauc's line is fitted to the cells' mean r²SCAN spectrum of independent electrons, raised by that much, where α is 30,000 to 200,000 cm⁻¹. α first reaches 10,000 cm⁻¹ at 4.85 eV and 100,000 cm⁻¹ at 5.70 eV.", "The cells' own indices are 2.074, 2.070, 2.076, 2.007, and those cells' mean density is 8.030 g/cm³."]}, "run_times": ["melt and quench on the learned potential PET-MAD-S 1.6 (with VASP's single points, to correct its pressure), 6 runs (99 to 102 atoms): 4,108 to 5,275 s each on 4 vCPUs (Intel Xeon).", "r²SCAN+rVV10 relaxation in VASP, 6 runs (99 to 102 atoms): 581 to 3,264 s each on 16 vCPUs (AMD EPYC, Intel Xeon).", "r²SCAN response to a field in VASP, 4 runs (99 to 102 atoms): 1,705 to 1,953 s each on 16 vCPUs (AMD EPYC).", "r²SCAN+rVV10 force constants in VASP, 4 runs (99 to 102 atoms): 926 to 1,167 s each on 16 vCPUs (AMD EPYC).", "r²SCAN+rVV10 elastic constants in VASP, 6 runs (99 to 102 atoms): 1,245 to 1,658 s each on 16 vCPUs (AMD EPYC, Intel Xeon).", "HSE06 levels in VASP, 4 runs (99 to 102 atoms): 288 to 375 s each on 16 vCPUs (AMD EPYC).", "r²SCAN optical spectrum in VASP, 4 runs (99 to 102 atoms): 569 to 1,053 s each on 16 vCPUs (AMD EPYC, Intel Xeon)."]}